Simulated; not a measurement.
{"formula": "K5UBr8", "space_group": "I-4", "property": "effective masses", "method": {"name": "r²SCAN+U without spin–orbit coupling or phonons, as the bare bands' conductivity masses, averaged over each edge's carriers at 300 K", "program": "The DFT code and BoltzTraP2 26.3.1"}, "notes": ["A carrier's mass is the harmonic mean over directions.", "The distance to the next band is the least at one k-point, among the states within 0.1 eV of the edge.", "The masses are averaged over magnetic domains.", "A density-of-states mass is that of one band with both spins which would hold as many carriers.", "The moments are held in their order, which a real crystal may have lost at 300 K. Another order, even of nearly the same energy, can halve or double a heavy mass.", "Values are capped at 50 mₑ. A heavier mass is only rough, and the interpolation's noise can make it far too light.", "These masses can depend strongly on the U, and with the same U two codes differed by a quarter in one of our tests. Real carriers in such a crystal may hop as small polarons, which are left out.", "In reality an actinide's 5f bands are much changed by spin–orbit coupling and by correlation, which are left out, so the figures for any edge that is made of them are only a rough guide.", "The remaining notes are on the crystal's structure and ground state.", "The ground state's moments on uranium are the spins alone, without the orbital moments that spin–orbit coupling brings. The real moments on uranium, and their order, may be quite different, or they may vanish.", "In our tests on UO₂, CeO₂ and CeF₃, the gap in r²SCAN+U was about 1 to 3 eV too narrow (against the measured gaps in Chen and Kaltsoyannis, J. Phys. Chem. C 126, 11426, 2022; Lukens et al., Chemical Science, 2023; and Itoh et al., Journal of Luminescence, 2009).", "r²SCAN+U can choose the wrong magnetic order, or give one to a crystal that really has none."], "caution": "Some of these results are doubtful; see the notes after them.", "values": {"electron_mass_mₑ": "over 50", "electron_masses_by_direction_mₑ": {"in the ab plane": "over 50", "along c": 45}, "electron_density_of_states_mass_mₑ": 13, "effective_density_of_conduction_states_at_300_K_per_cm3": 1.2e+21, "conduction_bottom_at": "Γ", "distance_to_the_next_conduction_band_of_its_spin_eV": 0.03, "distance_to_the_conduction_bottom_of_the_other_spin_eV": 0.77, "hole_mass_mₑ": 27, "hole_masses_by_direction_mₑ": {"in the ab plane": 20, "along c": "over 50"}, "hole_density_of_states_mass_mₑ": 8.2, "effective_density_of_valence_states_at_300_K_per_cm3": 5.9e+20, "valence_top_at": "Γ", "distance_to_the_next_valence_band_of_its_spin_eV": 0.08, "distance_to_the_valence_top_of_the_other_spin_eV": 1.68}, "structure": {"cell": {"a": 9.678, "c": 9.723}, "sites": [["K", "2a", 0, 0, 0], ["K", "8g", 0.1193, 0.2541, 0.6392], ["U", "2c", 0, 0.5, 0.25], ["Br", "8g", 0.065, 0.3293, 0.9733], ["Br", "8g", 0.069, 0.2021, 0.3145]], "relaxed_in": "r²SCAN+U (U = 1 eV on uranium)", "starting_structure": "a calculated one from the Alexandria database"}, "ground_state": {"method": "r²SCAN+U", "program": "dft", "energy_above_hull_meV_per_atom": 29, "magnetic_order": "ferromagnetic", "kind_of_order_is_decided_in_this_method": false}, "notes_on_the_results": {"notes": ["Electrons, whose edge lies at Γ: 140 mₑ in the ab plane and 45.2 along c, with a harmonic mean of 82. Their density-of-states mass, that of one band with both spins which would hold as many carriers as all their valleys do, is 13.4 mₑ. At the edge's own wavevector, the next band of its spin lies 0.10 eV higher. Among the states within 0.1 eV of the edge, that vertical distance falls to about 0.03 eV. The other spin's edge lies about 0.77 eV higher.", "Holes, whose edge lies at Γ: 19.9 mₑ in the ab plane and 91 along c, with a harmonic mean of 26.9. Their density-of-states mass, that of one band with both spins which would hold as many carriers as all their valleys do, is 8.22 mₑ. At the edge's own wavevector, the next band of its spin lies 0.15 eV lower. Among the states within 0.1 eV of the edge, that vertical distance falls to about 0.08 eV. The other spin's edge lies about 1.68 eV lower.", "The remaining notes are on the crystal's structure and ground state.", "The magnetic order is undecided, since the lowest states are too close to rank with confidence. The spins lie 8.4 Å or more apart and hardly couple, so they would be paramagnetic at all but the lowest temperatures.", "An order of the f orbitals strains the crystal by up to 0.2% and shifts atoms by up to 0.03 Å, which is averaged out in the structure that is given."], "on_the_method": {"known_error": "We have no test on magnets or on bands as narrow as its electrons' and holes', whose masses depend strongly on the functional and the U, and whose real carriers often hop as small polarons."}}, "run_times": {"this_property": ["r²SCAN+U single point with band energies, 4 runs (14 atoms, 96 k-points, spin-polarised): from 1.7 min (bands at 35 k-points) to 4.5 min (bands at 320 k-points) on 16 vCPUs (Intel Xeon), summing to 12 min.", "BoltzTraP2, band interpolation and Boltzmann transport (14 atoms, 7 bands, 110 irreducible k-points): 4 s on 4 vCPUs (AMD EPYC).", "Together these used 3.1 vCPU-hours."]}}